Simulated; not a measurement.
{"formula": "AgScSeS", "space_group": "R3m", "property": "lattice thermal conductivity", "of": {"temperature_K": 300}, "method": {"name": "the phonons' Boltzmann equation with three-phonon, four-phonon and isotope scattering, and wave-like tunnelling between branches, on forces from r²SCAN", "program": "The DFT code, phono3py 4.13 and FourPhonon 1.3, with our own scripts for the force constants", "known_error": "In our tests near 300 K, some in PBEsol, crystals that were too anharmonic for this method or had imaginary modes came out at 0.3 to 4 times the measured value."}, "notes": ["The crystal is taken as perfectly ordered, and any mixing of its elements on one kind of site, as in a solid solution, would usually lower the conductivity, and greatly if their masses differ widely.", "Wavevectors q are in the reciprocal axes of the conventional cell.", "The remaining notes are on the crystal's structure and ground state.", "r²SCAN puts Cu's and Ag's filled d levels too high, so such a compound's gap is typically 0.6 to 1.1 eV too narrow, and can close."], "caution": "Some of these results are doubtful; see the notes after them.", "values": {"conductivity_W_per_m_K": null}, "structure": {"cell": {"a": 3.856, "c": 20.85}, "sites": [["Ag", "3a", 0, 0, 0], ["Sc", "3a", 0, 0, 0.1557], ["Se", "3a", 0, 0, 0.4111], ["S", "3a", 0, 0, 0.8835]], "relaxed_in": "r²SCAN", "starting_structure": "a calculated one, made by putting other elements into a structure from the Materials Project or the Crystallography Open Database and relaxing it with the learned potential PET-OMat"}, "ground_state": {"method": "r²SCAN", "program": "dft", "energy_above_hull_meV_per_atom": 16, "magnetic_order": "none"}, "notes_on_the_results": {"notes": ["The conductivity isn't settled, since at 300 K the calculated widths of its phonons are on average 16.2% of their frequencies, counting none as over 100%, and we trust this perturbation theory only up to 8%. The fitted force constants give no imaginary phonon.", "The solution itself came to 0.68 W/(m K), as a mean over directions. That and the figures below may be far off, and count as no values. In our tests, crystals that were too anharmonic mostly came out at 0.4 to 0.9 times their measured conductivities, but CuI at 4 times. The force constants were fitted to the forces in 150 randomly displaced supercells, with Born charges found by perturbation theory with r²SCAN.", "By direction, the solution came to 0.80 W/(m K) in the plane of a and b, and 0.43 along c.", "The heat capacity is 1.74 MJ/(m³ K). In displacements as large as classical thermal motion's, the cubic forces are 22% of the harmonic ones. The strongest bonds set that figure, which says little of a loosely held atom. Over all the modes, most of which carry little heat, the phonons' widths are on average 16.2% of their frequencies. Four-phonon collisions make 36% of the scattering of those that carry the heat.", "Half of the heat is carried by phonons below 107 cm⁻¹, and nine tenths below 278, in a spectrum that reaches 370. Half is carried by free paths of over 1.1 nm, in modes that hold 4.9% of the heat capacity. Half is carried by phonons that are faster than 1.9 km/s, and half by those that live longer than 0.65 ps. These medians follow whichever modes still carry the heat, so more scattering can raise them.", "By frequency, in steps of 50 cm⁻¹ from zero, the shares of the heat are 35, 13, 14, 9, 11 and 15%, with 4% above 300. By branch, counted from the lowest at each wavevector, the first 6 carry 11, 13, 15, 7, 12 and 4%, and the other 6 together 38%.", "These are the 8 modes with the largest shares of the heat on this mesh of 3,969 wavevectors, each with its number of equivalent wavevectors, its frequency, speed and lifetime, and their joint share: branch 3 at q = (1/21, 0, 0), ×6, 21 cm⁻¹, 4.0 km/s, 10 ps, 4.0%; branch 2 at q = (1/21, 0, 0), ×6, 11 cm⁻¹, 2.2 km/s, 24 ps, 2.9%; branch 1 at q = (1/21, 0, 1/3), ×6, 14 cm⁻¹, 1.9 km/s, 29 ps, 2.6%; branch 3 at q = (0, 0, 1/3), ×2, 28 cm⁻¹, 5.2 km/s, 8.0 ps, 2.2%; branch 2 at q = (1/21, 0, 1/3), ×6, 17 cm⁻¹, 2.3 km/s, 17 ps, 2.1%; branch 3 at q = (0, 1/21, 1/3), ×6, 31 cm⁻¹, 3.9 km/s, 4.6 ps, 1.7%; branch 1 at q = (1/21, 0, 0), ×6, 7 cm⁻¹, 1.6 km/s, 24 ps, 1.5%; branch 3 at q = (1/21, 0, 1/3), ×6, 30 cm⁻¹, 4.1 km/s, 3.7 ps, 1.5%. The modes nearest Γ also stand for the longer waves that the mesh misses, so their shares, and those of the lowest frequencies, depend on the mesh. The four-phonon rates are sampled at random, so the lifetime and share of a mode that is scattered mostly that way can be far off.", "It would be 95% higher without four-phonon scattering, the same with one isotope of each element, and the same by relaxation times. The rise without four-phonon scattering is more than those collisions' share suggests, partly since it rests on modes with little other scattering, which are sampled coarsely. Tunnelling between modes gives 30% of it, or 0.20 W/(m K), which is left out of the shares of the heat above. Our own correction for the longest sound waves, which phono3py's mesh samples poorly, gives 6% of the conductivity. In grains of 100 nm, whose walls scatter every phonon, it is 0.63 W/(m K), or 93% as much. That includes 0.20 W/(m K) of tunnelling, which was calculated again with the walls' scattering added to the modes' widths. Of the heat in those grains, tunnelling aside, half is carried below 125 cm⁻¹ and nine tenths below 280, and the lowest three branches carry 33%. With tunnelling, the conductivity within such a grain is 0.75 W/(m K) along a, 0.75 along b and 0.40 along c. Tunnelling isn't calculated again for the mean values without four-phonon scattering and with one isotope of each element, but is held at 0.20 W/(m K).", "By the fitted force constants, the lowest optical mode at Γ is 51 cm⁻¹, moving the atoms mostly perpendicular to c, with 57% of its kinetic energy on Ag, 19% on Sc and 14% on S; and the lowest mode of the waves that double the cell, at q = (0, 0, 3/2), is 19 cm⁻¹, moving the atoms mostly perpendicular to c, with 61% of its kinetic energy on Ag, 21% on Se and 11% on Sc. Under 40 cm⁻¹ the fit can be off by tens of cm⁻¹, and can hide a weak instability. A mode can be low because its atoms are heavy, so these shares needn't show which atom is held most loosely.", "At 300 K its phonons are strongly damped. Heat then also shifts their frequencies, which is left out, and can change the value by a third or more.", "A separate calculation of its harmonic spectrum, by frozen waves, found no imaginary mode at its own wavevectors."]}, "run_times": {"this_property": ["Drawing of randomly displaced supercells: 1 s on 4 vCPUs (AMD EPYC).", "r²SCAN single point, 146 runs: from 9 s (16 atoms, 18 k-points) to 34 s (32 atoms, 12 k-points) on 4 vCPUs (AMD EPYC), summing to 49 min.", "r²SCAN single point, 8 runs: from 10 s (28 atoms, 18 k-points) to 23 s (32 atoms, 24 k-points) on 16 vCPUs (AMD EPYC), summing to 1.9 min.", "r²SCAN DFPT permittivity and Born charges with their ground state (4 atoms, 196 k-points, further k-points of its own for the field's response): 15 s on 4 vCPUs (AMD EPYC 9R05).", "phono3py and FourPhonon, phonon Boltzmann transport with three-phonon scattering and randomly sampled four-phonon processes, after a fit of force constants to given forces (4 atoms, 3,969 three-phonon q-points): 5.6 min on 16 vCPUs (AMD EPYC).", "Together these used 5.3 vCPU-hours."]}}